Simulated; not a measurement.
{"formula": "MgNiP2O7", "space_group": "P-1", "property": "lattice thermal conductivity", "of": {"temperature_K": 600}, "method": {"name": "the phonons' Boltzmann equation with three-phonon, four-phonon and isotope scattering but none by spins, and wave-like tunnelling between branches, on forces from r²SCAN+U", "program": "The DFT code, phono3py 4.13 and FourPhonon 1.3, with our own scripts for the force constants", "known_error": "In our test of r²SCAN near 300 K on 44 crystals that are bonded in three dimensions, it lay typically 13% above single crystals' measured values and 50% above polycrystals', and one in ten was off by a factor of 2. None of those was a metal or a magnet, or held hydrogen."}, "notes": ["The crystal is taken as perfectly ordered, and any mixing of its elements on one kind of site, as in a solid solution, would usually lower the conductivity, and greatly if their masses differ widely.", "The conductivity is a mean over directions, for the perfect lattice as it is at 0 K, whether or not that survives to this temperature.", "The force constants were fitted to the forces in 70 randomly displaced supercells, with Born charges found by perturbation theory with PBEsol+U, on the crystal as relaxed in that, with a U of 6.2 eV on Ni.", "The forces are those of the antiferromagnetic state that was calculated, at 0 K. Heat that the spins carry is left out, and so is their scattering of phonons. That scattering would lower the lattice's part, above all where the spins are disordered. In our test at 300 K, MnF₂, MnO and MnTe, and NiO and Fe₂O₃ with a U, came out at 0.7 to 1.4 times their measured conductivities, but Cr₂O₃ at 3.4 times.", "The strongest bonds set the cubic forces' share, which says little of a loosely held atom.", "The carriers' medians are weighted by the heat that each mode carries, and that of the free path needn't be the product of the other two. These medians follow whichever modes still carry the heat, so more scattering can raise them.", "Branches are counted from the lowest at each wavevector.", "The phonons' mesh has 245 wavevectors, and a listed mode's share of the heat is that of all its equivalent wavevectors together. The modes nearest Γ also stand for the longer waves that the mesh misses, so their shares, and those of the lowest frequencies, depend on the mesh. The four-phonon rates are sampled at random, so the lifetime and share of a mode that is scattered mostly that way can be far off.", "Tunnelling between branches is in the conductivity, and is left out of the shares of the heat and of the medians.", "An element's sites are numbered in the order in which the structure lists them.", "The heat capacity and the diffusivity too are the vibrations' alone.", "Wavevectors q are in the reciprocal axes of the conventional cell.", "The remaining notes are on the crystal's structure and ground state.", "In our tests on oxides of divalent Mn or Ni, the gap in r²SCAN with a U was mostly too narrow, by up to 1.8 eV.", "r²SCAN+U can choose the wrong magnetic order, or give one to a crystal that really has none."], "structure": {"cell": {"a": 5.445, "b": 6.357, "c": 7.289, "alpha": 82.38, "beta": 87.24, "gamma": 71.73}, "sites": [["Mg", "2i", 0.1711, 0.3433, 0.3471], ["Ni", "2i", 0.2419, 0.836, 0.7997], ["P", "2i", 0.2659, 0.8039, 0.3869], ["P", "2i", 0.3126, 0.3131, 0.9065], ["O", "2i", 0.1031, 0.649, 0.431], ["O", "2i", 0.1087, 0.0459, 0.3268], ["O", "2i", 0.1433, 0.5466, 0.8293], ["O", "2i", 0.2009, 0.1301, 0.8843], ["O", "2i", 0.3977, 0.31, 0.1039], ["O", "2i", 0.4236, 0.7215, 0.2087], ["O", "2i", 0.447, 0.7862, 0.5465]], "relaxed_in": "r²SCAN+U (U = 2.4 eV on Ni)", "starting_structure": "a calculated one from the Alexandria database"}, "values": {"conductivity_W_per_m_K": 3.1, "conductivity_by_axis_W_per_m_K": {"a": 2.7, "b": 3.3, "c": 3.2}, "principal_conductivities_W_per_m_K": [2.6, 3.2, 3.6], "isotopically_pure_conductivity_W_per_m_K": 3.2, "conductivity_in_100_nm_grains_W_per_m_K": 2.7, "conductivity_by_axis_within_one_100_nm_grain_W_per_m_K": {"a": 2.4, "b": 2.9, "c": 2.7}, "frequency_below_which_heat_is_carried_in_100_nm_grains_cm-1": {"50%": 88, "90%": 320}, "percent_of_heat_by_the_lowest_three_branches_in_100_nm_grains": 59, "lattice_thermal_diffusivity_mm2_per_s": 0.95, "isochoric_heat_capacity_MJ_per_m3_K": 3.3, "heat_carriers": {"median_free_path_nm": 13, "median_speed_km_per_s": 3.7, "median_lifetime_ps": 2.9, "percent_of_heat_capacity_that_carries_half_the_heat": 0.56}, "frequency_below_which_heat_is_carried_cm-1": {"50%": 78, "90%": 270}, "percent_of_heat_by_frequency_cm-1": {"0 to 100": 65, "100 to 200": 19, "200 to 300": 7, "300 to 400": 2, "400 to 500": 1, "500 to 600": 2, "over 600": 4}, "percent_of_heat_by_branch": {"1": 28, "2": 24, "3": 14, "4": 7, "5": 3, "6": 3, "7 to 66": 21}, "modes_that_carry_the_most_heat": [{"branch": 1, "at": "q = (0, 1/7, 0)", "equivalent_wavevectors": 2, "frequency_cm-1": 30, "speed_km_per_s": 3.8, "lifetime_ps": 34, "percent_of_heat": 4.6}, {"branch": 1, "at": "q = (0, 0, 1/5)", "equivalent_wavevectors": 2, "frequency_cm-1": 34, "speed_km_per_s": 3.6, "lifetime_ps": 26, "percent_of_heat": 4.1}, {"branch": 3, "at": "q = (0, 0, 1/5)", "equivalent_wavevectors": 2, "frequency_cm-1": 68, "speed_km_per_s": 6.8, "lifetime_ps": 5.2, "percent_of_heat": 2.8}, {"branch": 2, "at": "q = (0, 1/7, 0)", "equivalent_wavevectors": 2, "frequency_cm-1": 38, "speed_km_per_s": 5.0, "lifetime_ps": 12, "percent_of_heat": 2.8}, {"branch": 1, "at": "q = (0, 1/7, 1/5)", "equivalent_wavevectors": 2, "frequency_cm-1": 47, "speed_km_per_s": 4.1, "lifetime_ps": 12, "percent_of_heat": 2.1}, {"branch": 3, "at": "q = (0, 1/7, 0)", "equivalent_wavevectors": 2, "frequency_cm-1": 68, "speed_km_per_s": 7.6, "lifetime_ps": 3.8, "percent_of_heat": 2.0}, {"branch": 2, "at": "q = (1/7, 0, 0)", "equivalent_wavevectors": 2, "frequency_cm-1": 42, "speed_km_per_s": 4.3, "lifetime_ps": 9.4, "percent_of_heat": 1.9}, {"branch": 2, "at": "q = (1/7, 1/7, 0)", "equivalent_wavevectors": 2, "frequency_cm-1": 44, "speed_km_per_s": 5.0, "lifetime_ps": 6.8, "percent_of_heat": 1.8}], "heat_capacity_weighted_anharmonic_linewidth_percent_of_frequency": 3.9, "cubic_forces_at_classical_thermal_displacements_percent_of_harmonic": 19, "four_phonon_percent_of_heat_carrying_phonons_scattering": 17, "tunnelling_percent_of_conductivity": 24}, "ground_state": {"method": "r²SCAN+U", "program": "dft", "energy_above_hull_meV_per_atom": 4, "magnetic_order": "antiferromagnetic"}, "notes_on_the_results": {"notes": ["The direction of the lowest principal value lies 23° from a.", "The conductivity would be 19% higher without four-phonon scattering, and unchanged in the relaxation-time approximation.", "Our own correction for the longest sound waves, which phono3py's mesh samples poorly, gives 14% of the conductivity.", "The grains' walls are taken to scatter every phonon. The conductivity in grains includes 0.75 W/(m K) of tunnelling, which was calculated again with the walls' scattering added to the modes' widths. The values by axis within one grain include tunnelling.", "Tunnelling isn't calculated again for the mean values without four-phonon scattering and with one isotope of each element, but is held at 0.75 W/(m K).", "By the fitted force constants, the lowest optical mode at Γ is 79 cm⁻¹, with 49% of its kinetic energy on O (21% on O6) and 39% on Ni; and the lowest mode of the waves that double the cell, at q = (0, 0, 1/2), is 75 cm⁻¹, moving the atoms mostly along b, with 46% of its kinetic energy on O, 22% on P (16% on P1), 21% on Ni and 12% on Mg. A mode can be low because its atoms are heavy, so these shares needn't show which atom is held most loosely.", "A separate calculation of its harmonic spectrum, by frozen waves, found no imaginary mode at its own wavevectors."]}, "run_times": {"this_property": ["Drawing of randomly displaced supercells: 5 s on 4 vCPUs (AMD EPYC).", "r²SCAN+U single point, 74 runs (spin-polarised): from 13 s (132 atoms, 2 k-points) to 6.0 min (220 atoms, 4 k-points) on 16 vCPUs, summing to 1.7 h.", "PBEsol+U single point, 2 runs (44 atoms, spin-polarised): 19 s (20 k-points) and 67 s (84 k-points) on 16 vCPUs (Intel Xeon).", "PBEsol+U relaxation (44 atoms, 20 k-points, spin-polarised, 7 steps): 13 s on 16 vCPUs (AMD EPYC).", "PBEsol+U single point with band energies, 3 runs (44 atoms, 84 k-points, spin-polarised): from 21 s (bands at 15 k-points) to 93 s (bands at 68 k-points) on 16 vCPUs, summing to 2.4 min.", "PBEsol+U DFPT permittivity and Born charges with their ground state (44 atoms, 20 k-points, further k-points of its own for the field's response, spin-polarised): 4.4 min on 16 vCPUs (Intel Xeon).", "phono3py and FourPhonon, phonon Boltzmann transport with three-phonon scattering and randomly sampled four-phonon processes, after a fit of force constants to given forces (22 atoms, 245 three-phonon q-points): 15 min on 16 vCPUs (Intel Xeon).", "Together these used 34 vCPU-hours."]}}